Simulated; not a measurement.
{"formula": "Zr2CrSi2", "space_group": "C2/m", "property": "altermagnetism and spin splitting", "method": {"name": "r²SCAN", "program": "dft", "known_error": "Its classing of a given order agreed with a second analysis for all 137 antiferromagnets in our tests, so it is as sure as the calculated order and structure."}, "notes": ["In the calculated order, spins are opposed in all of the Cr–Cr pairs at 3.02 Å and in none at 3.91 Å. The real crystal's pattern can be another.", "The remaining notes are on the crystal's structure and ground state.", "r²SCAN puts the magnetic metals Cr, Fe and Co too low in energy beside many of their compounds, so one that has been made can seem unstable, most of all where that element is among its competing phases.", "r²SCAN can give a metal moments that are too large, or that the real one lacks, and can choose the wrong order."], "values": {"is_altermagnet": false, "largest_spin_moment_within_a_sphere_μB": 2.55}, "structure": {"cell": {"a": 10.302, "b": 3.913, "c": 9.598, "beta": 118.12}, "sites": [["Zr", "4i", 0.0104, 0, 0.1801], ["Zr", "4i", 0.1907, 0, 0.6067], ["Cr", "4i", 0.2791, 0, 0.1311], ["Si", "4i", 0.368, 0, 0.9344], ["Si", "4i", 0.4828, 0, 0.616]], "relaxed_in": "r²SCAN", "starting_structure": "a calculated one from the Alexandria database"}, "ground_state": {"method": "r²SCAN", "program": "dft", "energy_above_hull_meV_per_atom": 54, "magnetic_order": "antiferromagnetic"}, "notes_on_the_results": {"notes": ["It isn't an altermagnet, since an inversion takes one spin's atoms to the other's, which makes the two spins' bands the same at every k-point. None of the orders that were searched is one."]}}